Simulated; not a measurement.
{"what": "Modifying a surface, as before an etch: added H, on Ge(110), with one H on each top Ge atom", "coverage": "8 H atoms in the cell, which is 5.9 per nm², or 4/3 for each (1×1) cell of the unreconstructed face", "series": "The coverage changes, through 2, 4, 6, 8 and 12 in the cell.", "method": "Plane-wave PAW DFT in our DFT code, with a smooth cutoff centred on 570 eV, a Γ-centred 3×3 mesh, a dipole correction, and Gaussian smearing of 0.02 eV, extrapolated to zero. Slabs and gases were relaxed in r²SCAN+rVV10. RPBE, rev-vdW-DF2 and HSE06 are single points on the r²SCAN+rVV10 structures and lattice, and of those only rev-vdW-DF2 has dispersion. The cell keeps the untreated lattice, so a modified layer can be strained. Energies have no zero-point, thermal or spin–orbit terms, and none is a barrier. Each slab's energy had a search for lower electronic states, spin-polarised ones included (a lighter one in HSE06). Each gas is the lowest of a few shapes, in each functional's own lowest spin, which needn't be the measured ground state.", "starting_surface": "Ge₆₀H₂₄, over 135.8 Å². The slab was cut from the bulk crystal, with 5 atomic layers and an H-capped back. The lowest layer and its H are held.", "search": "Basin hopping with short anneals, on the learned potentials PET-MAD-XS and PET-MAD-S (1.6), which have no spin, tried 7,765 structures, with the added atoms on the surface, in its bonds and beneath it. From the lowest, 200 more were tried on another learned potential. The lowest structures on like materials and at a neighbouring coverage (after a further search) were also tried here, first on a learned potential. The structure shown was missed by this coverage's own search, and found by a further search from a neighbouring coverage's lowest. The surface's own atoms could move, but none was added or lost. A structure didn't count if a molecule had come off (but for a hydride that hydrogen bonds hold), if two like added atoms had bonded, if one lay among the held atoms, or if it stood over 6 Å above the starting top. DFT calculated 25 of them and relaxed 19, with PET-MAD-S choosing the optimiser's steps. The lowest in this cell needn't be the real surface's form, nor one that it can reach.", "known_errors": "This kind's check against measurements passed for structures, and missed for energies and levels. In r²SCAN+rVV10, 25 bond lengths of adatoms on metals, Si and Ge were off by a mean 1.3% (0.03 Å), and the commonest site was right in all 30 layers, though for I on Ni(100) the lowest structure was a rebuilt one, and not the measured overlayer. It overbound H, O, Cl and I on metals by a mean 12% of the bond to the free atom (0.41 eV in 14 cases, against a mark of 8%), and by 28% in the four with a halogen. On those 14, rev-vdW-DF2 erred by 12% and RPBE by 5%. They take the lowest calculated coverage, which can be below the measured one. In r²SCAN+rVV10, eight changes of a work function, ionisation energy or electron affinity were off by a mean 38% (0.51 eV, against a mark of 25%), and 11 of 12 measured signs were right. The largest error was 87% (2.6 eV), for O on diamond, where the search found a rebuilt layer that the real surface needn't have. No binding energy was checked on a semiconductor. Against nine measured enthalpies of reactions among main-group gases, the bare electronic energies were off by a mean 2% (0.16 eV) in r²SCAN+rVV10, 8% in RPBE, 5% in rev-vdW-DF2 and 2% in HSE06. Against four of tungsten's fluorides, which also lack spin–orbit coupling, r²SCAN+rVV10 overbound by a mean 7% (0.9 eV). Removal energies haven't been checked against measurements, and aren't etch rates. They can jump by several eV between coverages, with how well the hole heals. Of about 1,600 whose remaining atoms another calculation also reached, a fifth were over 10% lower with the rest in its lowest known form. RPBE's removal energies can be far below the others'. In one test each on Si, TiN and HfO₂, relaxing the slabs in RPBE at its own volume raised them by 1, 5 and 19% (up to 0.65 eV), which closed under a fifth of that difference. A second search, twice as hard and from another seed, ended over 0.05 eV a cell above or below the first in 3 of 78 plain overlayers, and in 33 of 76 rebuilt layers. Those 33 differed by a median 3% of the mean reaction energy (0.04 eV), and four by over 10%. On the same structures and one k-point, VASP differed from our DFT code by a mean 0.7% in both 173 reaction energies (0.01 eV) and 100 removal energies (0.03 eV). Lower structures can still have been missed. A rebuilt layer's shift of levels depends on the structure that its search ended in, which all the methods share. In 76 such layers a second search moved it by a mean 22% (0.24 eV) in r²SCAN+rVV10, and by up to 2 eV, with a change of sign. It moved 78 plain overlayers' shifts by a mean 4%, and seven of those by 0.05 to 0.5 eV.", "lowest_structure_in_r²SCAN+rVV10": "Back bonds broken in the cell: 6. Added atoms that lie beneath a neighbour: 0. Atoms other than H, N, O, S and halogens that lie over 1.2 Å from the starting places that they best match: 3 Ge (up to 4.7 Å; 3 lifted by over 1.5 Å, and at most 2.1). New bonds among the surface's own atoms: 2 Ge–Ge.", "reaction_energies_eV (negative is downhill)": [{"reaction": "1/2 H₂(g) → H(surface)", "mean_from_the_starting_surface": {"r²SCAN+rVV10": 0.18, "RPBE": 0.22, "rev-vdW-DF2": 0.2, "HSE06": 0.17}, "methods_on_its_sign": "they agree", "mean_from_6_to_8_in_the_cell": {"r²SCAN+rVV10": 0.21, "RPBE": 0.22, "rev-vdW-DF2": 0.22, "HSE06": 0.19}}, {"reaction": "H(g) → H(surface)", "mean_from_the_starting_surface": {"r²SCAN+rVV10": -2.16, "RPBE": -2.07, "rev-vdW-DF2": -2.23, "HSE06": -2.1}, "methods_on_its_sign": "they agree"}], "taking_off_an_atom": {"about": "The energy to take one atom of the surface into the gas, alone or with ligands from within 5 Å. PET-MAD-S ranked up to 12 unlike atoms that have enough within that reach, mostly with only their own and the nearest others, and DFT relaxed what the easiest of those left behind. That had no further search, so each value is an upper bound on its reaction's energy in this cell. A lone atom was taken from a modified site. Bonds and moves are net changes, since a like atom can drop into the hole. Only these products were tried.", "from_this_surface": [{"leaves_as": "GeH₃(g)", "its_unpaired_electrons_in_r²SCAN+rVV10": 1, "energy_eV": {"r²SCAN+rVV10": 2.67, "RPBE": 2.12, "rev-vdW-DF2": 2.63, "HSE06": 2.51}, "methods_on_the_sign": "they agree", "bonds_cut": {"Ge–Ge": 1}, "its_ligands": "It had 3 of its 3 ligands already.", "atoms_tried": 12, "largest_move_of_the_rest_Å": 1.04}, {"leaves_as": "GeH₂(g)", "its_unpaired_electrons_in_r²SCAN+rVV10": 0, "energy_eV": {"r²SCAN+rVV10": 2.25, "RPBE": 1.56, "rev-vdW-DF2": 1.98, "HSE06": 1.94}, "methods_on_the_sign": "they agree", "bonds_cut": {"Ge–Ge": 1, "Ge–H": 1}, "net_bonds_gained_by_the_rest": {"Ge–H": 1}, "its_ligands": "It had 2 of its 2 ligands already.", "atoms_tried": 12, "largest_move_of_the_rest_Å": 1.85}, {"leaves_as": "GeH₄(g)", "its_unpaired_electrons_in_r²SCAN+rVV10": 0, "energy_eV": {"r²SCAN+rVV10": 0.75, "RPBE": -0.02, "rev-vdW-DF2": 0.52, "HSE06": 0.47}, "methods_on_the_sign": "too near zero to tell", "bonds_cut": {"Ge–Ge": 1, "Ge–H": 1}, "net_bonds_gained_by_the_rest": {"Ge–Ge": 1}, "its_ligands": "It had 3 of its 4 ligands, and took 1 from other atoms.", "atoms_tried": 12, "largest_move_of_the_rest_Å": 2.79, "with_the_rest_in_its_lowest_known_form": {"about": "Another calculation reached a lower structure of the remaining atoms, by taking GeH₂ off the surface with added H (6 in the cell), in another structure of that surface. Getting there from this one may take several hops, which weren't calculated.", "energy_eV": {"r²SCAN+rVV10": -0.02, "RPBE": -0.36, "rev-vdW-DF2": -0.01, "HSE06": -0.22}}}], "from_the_starting_surface": [{"leaves_as": "GeH(g)", "its_unpaired_electrons_in_r²SCAN+rVV10": 1, "energy_eV": {"r²SCAN+rVV10": 5.27, "RPBE": 4.0, "rev-vdW-DF2": 4.51, "HSE06": 5.09}, "methods_on_the_sign": "they agree", "bonds_cut": {"Ge–Ge": 3}, "net_bonds_gained_by_the_rest": {"Ge–Ge": 2}, "its_ligands": "It had 1 of its 1 ligand already.", "atoms_tried": 2, "largest_move_of_the_rest_Å": 1.29, "doubts": ["Some of these results are doubtful; see the notes after them."], "notes_on_the_results": {"doubts": ["It has little or no gap in r²SCAN+rVV10, and the mesh was chosen for a slab with one."]}}]}, "the_modified_layer": {"about": "All in r²SCAN+rVV10, as means over each group. For the surface's own atoms, two numbers are the values before and after the modification. Bonds are judged by distance. A back bond joins two of the starting surface's atoms, other than H and terminal groups, and counts as broken once it's 25% longer or another atom has gone into it. ICOHP (more negative for a stronger covalent bond, and not a bond energy) and the bond order ICOBI come from our DFT code's own, still provisional projection, and compare only between bonds of the same elements. Bader's charges are left out where their basins are in doubt. Löwdin's depend on the projection, and show only trends.", "added_atoms": [{"atoms": "8 H, bonded to 1 Ge", "height_over_those_Å": 0.81, "Bader_charge_e": -0.31, "Löwdin_charge_e": -0.03, "H–Ge": {"length_Å": 1.532, "ICOHP_eV": -6.04, "ICOBI": 0.94}}], "lowest_and_highest_added_atom_over_the_starting_top_Å": [-2.03, 1.95], "mean_distance_to_the_nearest_like_added_atom_Å": {"H": 2.84}, "the_surface's_atoms": [{"atoms": "4 Ge, bonded to 1 H of the added atoms", "rise_Å": 0.0, "Bader_charge_e": [0.08, 0.39], "change_of_Löwdin_charge_e": 0.07, "back_bonds_an_atom": {"before": 3.8, "kept": 2.8, "broken": 1.0}, "kept_back_bonds": {"to": "Ge", "length_Å": [2.444, 2.436], "ICOHP_eV": [-5.28, -5.3], "ICOBI": [0.898, 0.911]}}, {"atoms": "2 lifted Ge, bonded to 1 H of the added atoms", "rise_Å": 2.07, "Bader_charge_e": [0.31, 0.97], "change_of_Löwdin_charge_e": 0.17, "back_bonds_an_atom": {"before": 3.0, "kept": 0.0, "broken": 3.0, "new": {"Ge": 1.0}}}, {"atoms": "1 lifted Ge, bonded to 2 H of the added atoms", "rise_Å": 1.55, "Bader_charge_e": [0.31, 0.99], "change_of_Löwdin_charge_e": 0.18, "back_bonds_an_atom": {"before": 3.0, "kept": 1.0, "broken": 2.0}, "kept_back_bonds": {"to": "Ge", "length_Å": [2.431, 2.421], "ICOHP_eV": [-5.32, -5.39], "ICOBI": [0.921, 0.946]}}], "broken_back_bonds_in_the_cell": 6}, "levels_eV": {"about": "The edges are the highest filled and lowest empty levels on the mesh, from the vacuum over the top face. The whole slab's are often states of its untreated back, so the upper half's take only levels with a third or more of their weight above about the starting slab's middle, and can jump by 1 eV or more as a level crosses that share. They are a thin slab's, which may be surface states, and aren't the bulk's ionisation energy or electron affinity.", "edges": {"r²SCAN+rVV10": {"before": {"whole_slab": [-4.43, -3.41], "upper_half": [-4.43, -3.41]}, "after": {"whole_slab": [-4.5, -3.35], "upper_half": [-4.5, -3.35]}}, "HSE06": {"before": {"whole_slab": [-4.59, -3.19], "upper_half": [-4.59, -3.19]}, "after": {"whole_slab": [-4.68, -3.14], "upper_half": [-4.68, -3.14]}}}, "rise_of_the_vacuum_level_over_the_held_atoms'_potential": {"r²SCAN+rVV10": 0.03, "RPBE": 0.04, "rev-vdW-DF2": 0.03, "HSE06": 0.04}}, "other_structures": {"others_that_r²SCAN+rVV10_relaxed_to_within_0.01_to_0.2_eV_a_cell": 3}, "structure": {"about": "Relaxed in r²SCAN+rVV10, in Cartesian Å, and without its 48 deepest atoms.", "cell": [[12.0, 0.0, 0.0], [0.0, 11.313, 0.0], [0.0, 0.0, 30.0]], "added": ["H 1.40 1.10 14.39", "H 7.50 6.90 14.08", "H 8.48 11.27 13.70", "H 9.00 7.39 12.16", "H 0.72 7.55 11.63", "H 11.90 9.08 10.45", "H 10.04 6.52 10.44", "H 8.04 9.05 10.42"], "others": ["H 10.80 0.60 14.28", "H 3.49 11.27 13.75", "Ge 2.05 0.22 13.33", "H 1.30 10.21 13.26", "Ge 9.92 0.02 13.18", "H 7.41 9.12 12.97", "H 10.39 9.92 12.87", "Ge 7.61 7.63 12.74", "H 4.02 9.31 12.47", "H 3.98 3.66 12.46", "H 6.00 0.54 12.45", "H 7.99 3.72 12.44", "H 12.00 3.70 12.44", "H 2.39 5.91 12.43", "H 5.17 5.71 12.23", "Ge 5.79 6.82 11.36", "Ge 2.07 6.91 11.31", "Ge 2.00 1.42 11.22", "Ge 3.97 8.43 11.21", "Ge 10.00 1.43 11.21", "Ge 6.00 1.43 11.19", "Ge 8.00 2.82 11.19", "Ge 0.00 2.81 11.18", "Ge 3.99 2.81 11.18", "Ge 2.00 11.30 9.24", "Ge 3.99 9.87 9.24", "Ge 5.99 11.30 9.23", "Ge 2.00 5.65 9.23", "Ge 6.03 5.66 9.23", "Ge 8.01 4.25 9.21", "Ge 4.02 4.25 9.21", "Ge 0.01 4.23 9.20", "Ge 9.99 0.04 9.20", "Ge 11.97 9.95 9.18", "Ge 10.02 5.63 9.18", "Ge 8.01 9.94 9.16"]}, "run_times": ["r²SCAN+rVV10 relaxation of the starting surface in our DFT code, with other functionals' single points (84 atoms): 1,181 s on 16 vCPUs (AMD EPYC).", "r²SCAN+rVV10 relaxations of a gas in our DFT code, with other functionals' single points, 6 runs (1 to 5 atoms): 29 to 582 s each on 8 vCPUs (AMD EPYC, Intel Xeon).", "relaxations with the treatment undone, on the learned potential PET-MAD-S (1.6): 20 s on 16 vCPUs (AMD EPYC 9755).", "r²SCAN+rVV10 relaxations of the surfaces that products leave behind, in our DFT code, with other functionals' single points (82 atoms): 1,580 s on 16 vCPUs (AMD EPYC).", "HSE06 single points in our DFT code, from r²SCAN+rVV10's states, 2 runs (84 to 92 atoms): 108 to 184 s each on one H100.", "a look for atoms to remove, on the learned potential PET-MAD-S (1.6): 17 s on 16 vCPUs (Intel Xeon).", "basin hopping on the learned potentials PET-MAD-XS and PET-MAD-S (1.6), 5 runs (92 atoms): 837 to 1,714 s each on 16 vCPUs (AMD EPYC, Intel Xeon).", "random changes to structures, with no calculation: 7 s on 4 vCPUs (AMD EPYC).", "relaxations with a learned potential, and not DFT, 4 runs (92 atoms): 1 to 19 s each on one shared H100.", "r²SCAN+rVV10 relaxations of a coverage's candidates in our DFT code, with other functionals' single points, 3 runs (92 atoms): 2,319 to 3,493 s each on 16 vCPUs (AMD EPYC, AMD EPYC 9755).", "r²SCAN+rVV10 relaxations of the surfaces that products leave behind, in our DFT code, with other functionals' single points (88 atoms): 6,838 s on 32 vCPUs (Intel Xeon 6975P-C).", "a look for atoms to remove, on the learned potential PET-MAD-S (1.6): 56 s on 32 vCPUs (AMD EPYC 9755)."]}